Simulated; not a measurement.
{"formula": "C12H8O3", "space_group": "P-1", "property": "band gap under pressure", "method": {"name": "r²SCAN+rVV10, from cells of slightly less and more volume with the shape and atoms relaxed, at 0 K", "program": "dft", "known_error": "In our tests of r²SCAN on nine mostly stiff crystals without moments, the gap's dE/d ln V was on average 1.0 eV from the measured one and its dE/dP 7 meV per GPa, though a soft crystal's error per GPa can be many times that."}, "notes": ["Its molecules, chains or layers are only weakly bound to one another, so the modulus, and any slope per GPa, is rough.", "The remaining notes are on the crystal's structure and ground state.", "In a crystal of molecules, the gap in r²SCAN+rVV10 was typically 35 to 45% narrower than by G₀W₀ in our tests."], "values": {"gap_slope_with_pressure_meV_per_GPa": -104, "gap_slope_with_log_volume_eV": 1.38, "least_direct_gap_slope_with_log_volume_eV": 1.16, "hydrostatic_bulk_modulus_GPa": 13.2}, "structure": {"cell": {"a": 7.087, "b": 7.212, "c": 9.154, "alpha": 70.27, "beta": 81.67, "gamma": 75.22}, "sites": [["C", "2i", 0.0177, 0.1769, 0.0711], ["C", "2i", 0.0401, 0.5321, 0.6886], ["C", "2i", 0.0499, 0.9455, 0.7842], ["C", "2i", 0.0709, 0.3899, 0.8329], ["C", "2i", 0.0794, 0.6823, 0.0631], ["C", "2i", 0.1532, 0.3945, 0.3519], ["C", "2i", 0.2146, 0.1757, 0.0395], ["C", "2i", 0.2722, 0.6071, 0.1056], ["C", "2i", 0.2888, 0.9446, 0.2844], ["C", "2i", 0.3066, 0.4629, 0.2503], ["C", "2i", 0.3565, 0.0594, 0.1456], ["C", "2i", 0.4113, 0.8155, 0.4147], ["H", "2i", 0.159, 0.5858, 0.6112], ["H", "2i", 0.1832, 0.2801, 0.4637], ["H", "2i", 0.3566, 0.859, 0.5193], ["H", "2i", 0.3918, 0.6572, 0.027], ["H", "2i", 0.405, 0.6576, 0.4397], ["H", "2i", 0.4561, 0.3989, 0.2832], ["H", "2i", 0.4381, 0.1691, 0.6162], ["H", "2i", 0.5098, 0.0618, 0.1259], ["O", "2i", 0.097, 0.9404, 0.3178], ["O", "2i", 0.2166, 0.9629, 0.7387], ["O", "2i", 0.2508, 0.3025, 0.8961]], "relaxed_in": "r²SCAN+rVV10", "starting_structure": "a measured one from the Crystallography Open Database"}, "ground_state": {"method": "r²SCAN+rVV10", "program": "dft", "energy_above_hull_meV_per_atom": 227, "band_gap_eV": 2.83, "magnetic_order": "none"}, "notes_on_the_results": {"notes": ["With 2% less and more volume (steps of 0.02 in ln V), and the shape and atoms relaxed, the pressure changes by +0.28 and −0.24 GPa, which is a bulk modulus of 13.2 GPa. Each 1% of volume changes a by 0.24%, b by 0.50% and c by 0.31%, and the angles too.", "The r²SCAN+rVV10 gap changes by −28 meV when squeezed and by +27 meV when stretched, so dE/d ln V is 1.38 eV and dE/dP is −104.1 meV per GPa.", "The least direct gap changes by −24 meV when squeezed and by +23 meV when stretched, so its dE/d ln V is 1.16 eV and its dE/dP is −87.9 meV per GPa."]}, "run_times": {"this_property": ["r²SCAN+rVV10 relaxation in a fixed cell, 11 runs (46 atoms, 100 k-points): from 17 s (2 steps) to 55 s (10 steps) on 16 vCPUs (AMD EPYC), summing to 6.6 min.", "r²SCAN+rVV10 single point with band energies, 3 runs (46 atoms, 24 k-points, bands at 54 k-points): 9 to 11 s each on 16 vCPUs (AMD EPYC), summing to 31 s.", "Together these used 1.9 vCPU-hours."]}}